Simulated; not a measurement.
{"formula": "Ba2Pt3CuSn4", "space_group": "P-4m2", "property": "optical response and colour of a metal", "method": {"name": "r²SCAN", "program": "dft", "known_error": "In our tests on 21 metals, its reflectance near 633 nm missed the measured one by 4 percentage points in the median, but by 19 to 28 in copper, TiN and AuAl₂, and in an earlier test by 38 in VN."}, "notes": ["The spectrum is that of independent particles, without local fields or spin–orbit coupling. The free electrons' damping isn't calculated, but taken as 0.1 eV. The transitions between bands are smeared by 0.1 eV, and their lifetimes, which would smooth peaks and dips, are left out.", "A reflectance is a flat surface's at normal incidence, and the colour is that of its mirror reflection in daylight. They and ε are means over polarisations. The film is free-standing and has that mean ε, and the sunlight is AM1.5G. The sphere is far smaller than the wavelength, and a value for a range is a mean over photon energy. The dip is the lowest clear local minimum from 390 to 750 nm, and its place is only rough.", "The lowest plasmon is taken as the first energy at which ε₁ rises through zero with an ε₂ under 2, or under 5 if that zero is sharp. The strongest peak of energy loss can lie far higher. Over 8 eV ε₁ often grazes zero, so the plasmon can be many eV wide, and another zero could have counted. Its energy hasn't been tested against measurement."], "structure": {"cell": {"a": 4.763, "c": 10.625}, "sites": [["Ba", "2g", 0, 0.5, 0.2445], ["Pt", "1a", 0, 0, 0], ["Pt", "2g", 0, 0.5, 0.6245], ["Cu", "1b", 0.5, 0.5, 0], ["Sn", "1c", 0.5, 0.5, 0.5], ["Sn", "1d", 0, 0, 0.5], ["Sn", "2g", 0, 0.5, 0.8808]], "relaxed_in": "r²SCAN", "starting_structure": "a calculated one from the Alexandria database"}, "values": {"unscreened_plasma_energy_of_free_electrons_eV": 4.2, "least_unscreened_plasma_energy_over_polarisations_eV": 3.33, "polarisation_of_plasmon_and_onset": "across c", "lowest_plasmon_eV": 11.73, "interband_onset_eV": null, "reflectance_percent": {"450 nm": 42, "550 nm": 60, "633 nm": 63, "650 nm": 63}, "permittivity_at_633_nm": {"ε1": -8.7, "ε2": 17}, "dip_in_reflectance": {"wavelength_nm": 740, "reflectance_percent": 59}, "interband_ε2": {"0.5 eV": 59, "0.75 eV": 40, "1 eV": 28, "1.25 eV": 22, "1.5 eV": 21, "2 eV": 15, "3 eV": 6.6, "5 eV": 8.1}, "plasmonic_quality_−ε1/ε2_at_633_nm": 0.52, "colour_CIELAB": {"L*": 82, "a*": -3, "b*": 16, "C*": 17}, "sunlight_absorbed_by_an_opaque_piece_percent": 40, "daylight_through_a_10_nm_film_percent": 35, "width_of_hyperbolic_range_eV": 0.0, "absorption_of_a_small_sphere_in_water_um2_per_um3": {"400 to 700 nm": 28, "700 to 1350 nm": 6.1}, "mean_interband_ε2_from_800_to_2500_nm": 32}, "ground_state": {"method": "r²SCAN", "program": "dft", "energy_above_hull_meV_per_atom": 19, "magnetic_order": "none"}, "notes_on_the_results": {"notes": ["The free electrons' plasma energy is 4.20 eV (4.6 across c and 3.3 along c). The plasmon is given for light polarised across c, where the crystal conducts best. That polarisation's ε₁ first rises through zero at 3.63 eV, but with an ε₂ of 6.6 that is too damped to count as a plasmon. The lowest zero that is sharp, or has little loss, is the plasmon at 11.73 eV.", "Up to 8 eV, the mean ε₂ of the transitions between bands has a local peak of 8.2 at 4.9 eV. For light polarised across c, the ε₂ of the transitions between bands is already over 1 at 0.3 eV, the lowest energy that is looked at, so no onset is given. A clear window, in which it stays under 1 just above the plasmon, is looked for only where the plasmon lies under 5 eV.", "At 633 nm, depending on the polarisation, it reflects 62% across c and 65% along c, a contrast of 2 points by the unrounded values.", "Between 0.5 and 5 eV, a small sphere of it in water absorbs with its most prominent peak at 2.67 eV, where its cross-section for each volume is 45 μm² per μm³ and ε is −2.2 + 3.9i for the polarisation that absorbs most. The sphere's plasmon needs ε₁ near −3.5 and a small ε₂.", "From 2.84 eV to 3.62 eV, ε₁ is negative for one polarisation and positive for another, and that is the widest of several such stretches. But to count as hyperbolic it has to be larger in size than ε₂ in both, and no such range is 0.05 eV wide. Within that stretch it comes nearest at 2.91 eV, where ε is −1.6 + 8.0i across c and 0.81 + 3.8i along c."]}, "run_times": {"this_property": ["r²SCAN single point with independent-particle optics (10 atoms, 256 k-points, 128-point k-mesh for the optics, 171 bands, k·p interpolation between the k-points): 2.6 min on 4 vCPUs (AMD EPYC)."]}}